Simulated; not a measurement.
{"formula": "V2O5", "space_group": "Pmmn", "property": "a calculation that gave no result", "of": {"calculation": "a search for hops in a learned potential", "settings": {"ion": "O", "by": "interstitial"}}, "method": {"name": "a search for hops in a learned potential, for the crystal as relaxed in r²SCAN+rVV10", "program": "UPET 0.3.1, and the DFT code"}, "notes": ["The remaining notes are on the crystal's structure and ground state.", "A real form can lie above another if it is made at high pressure or temperature. DFT can also misrank two forms, as r²SCAN puts rutile above anatase, and hcp Co above bcc.", "In our tests on thirteen oxides of pentavalent V, the gap in r²SCAN was from 13% narrower than the measured one to 30% wider, and more often wider."], "caution": "The crystal's structure or ground state is in some doubt; see the notes after the results.", "structure": {"origin_choice": 2, "cell": {"a": 3.535, "b": 11.563, "c": 4.222}, "sites": [["V", "4e", 0.25, 0.1018, 0.1119], ["O", "2a", 0.25, 0.25, 0.0065], ["O", "4e", 0.25, 0.1032, 0.4852], ["O", "4e", 0.25, 0.5687, 0.9962]], "relaxed_in": "r²SCAN+rVV10", "starting_structure": "a measured one from the Crystallography Open Database"}, "ground_state": {"method": "r²SCAN+rVV10", "program": "dft", "energy_above_hull_meV_per_atom": 13, "magnetic_order": "none"}, "notes_on_the_results": {"notes": ["No barrier is given for interstitial O, since the search in the learned potential failed to reach the saddle of a hop that may decide the barrier, and a second search, in PET-OMat, gave no sound path either. So DFT had no sound path to calculate. The search ran in the learned potential PET-MAD, in a supercell of 56 atoms that repeats every 8.2 Å, with the crystal's lattice held. The interstitial and its saddles were then relaxed again in a cell of 224 atoms (14.3 Å), whose energies are given. The potential has no notion of charge. The interstitial can rest in several forms. Form A is a pair of O atoms 1.43 Å apart that share one O1 site. Form B, which is 0.46 eV higher, is a pair of O atoms 1.43 Å apart that share one O2 site. Form C, which is 0.65 eV higher, is at (0.25, 0.17, 0.46), with 1 V at 1.77 Å and 1 O at 1.42 Å. Energies are counted from the interstitial's lowest form. The interstitial's lowest hops are one from form B to form C, in which the interstitial only turns in place, 2 atoms moving by 0.89 and 0.77 Å, with its saddle at 0.72 eV; one from form A to form B, in which 3 atoms move together, by 2.64, 0.79 and 0.77 Å, at 1.40 eV (2.39 in the smaller cell); one from form A to form A, in which 3 atoms move together, by 2.10, 0.79 and 0.78 Å, at 1.84 eV; one from form C to form C, in which 2 atoms move together, by 2.46 and 2.11 Å, at 2.39 eV in the smaller cell; one from form B to form B, in which 4 atoms move together, by 3.07, 2.31, 0.77 and 0.77 Å, at 2.86 eV in the smaller cell. A saddle that is given only for the smaller cell couldn't be followed into the larger. Of 40 candidate hops, 5 were followed to a saddle. As the potential relaxes them, without DFT, the hops that it followed to a saddle cross the crystal along a at 1.84 eV, which is at best an upper limit. That figure doesn't count as a value. Halfway along, and roughly relaxed by the potential in the smaller cell, one hop whose saddle wasn't reached lies at 1.75 eV. The search broke down there, so that is no result. Its band had its highest image at 6.12 eV when given up, which is no result either. The search was then repeated with PET-OMat as the potential. As the potential relaxes them, without DFT, the hops that it followed to a saddle cross the crystal in the ac plane at 1.03 eV, which is at best an upper limit. That figure doesn't count as a value. Halfway along, and roughly relaxed by the potential in the smaller cell, one hop whose saddle wasn't reached lies at 0.09 eV (though its saddle is probably over 0.39). The search broke down there, so that is no result. Its band had its highest image at 1.80 eV when given up, which is no result either. Every barrier, place, length and energy here, but the perfect crystal's, comes from structures that the learned potential relaxed and DFT didn't. Fixed settings of the search for hops, unless a run says otherwise: BFGS relaxes the defect's forms to 0.015 eV/Å or for 150 steps, whichever comes first. A band starts with 5 to 9 images between its ends, and has springs of 1 eV/Å² and the improved tangent. FIRE moves it to 0.3 eV/Å or for 25 steps, and then, with its top image climbing and looser limits for the others, to 0.04 eV/Å or for 80 steps. A band that passes a resting place is split there. A top image that hasn't settled is then moved on its own, by BFGS. A hop is given up if its ends relax to other places, if over 0.12 eV/Å is left on its top image, or if an atom jumps over 2.2 Å between images. In a larger cell BFGS relaxes each form and saddle to 0.01 eV/Å or for 110 steps, with a saddle kept from moving along its band. Any band still running 120 minutes into the search is stopped, and so is any relaxation at 180 minutes. Within one search, any second potential only recalculates the energies, with no atom moved, and its figures aren't given here.", "In hindsight, the atoms don't move in step in the hops whose moves are 2.46 and 2.11 Å; and 3.07, 2.31, 0.77 and 0.77 Å, though they're said to move together. At the top of each path, at least one of them has under a third of the fastest one's pace, for the length of its move.", "The remaining notes are on the crystal's structure and ground state.", "The crystal's relaxation began in space group Pmn2_1 with 14 atoms in the primitive cell, and ended within 0.03 Å of the higher symmetry of space group Pmmn.", "The crystal lies 13 meV per atom above another structure of this formula, one from our own calculations in space group P4/n."]}, "run_times": {"this_calculation": ["The learned potential PET-MAD, relaxations and nudged elastic bands for an interstitial's hops (57 atoms, at least 5 paths, minima and saddles relaxed again with 225 atoms): 2.0 h on 16 vCPUs (AMD EPYC).", "The learned potential PET-OMat, relaxations and nudged elastic bands for an interstitial's hops (57 atoms, at least 8 paths, minima and saddles relaxed again with 225 atoms): 50 min on 16 vCPUs (AMD EPYC).", "Together these used 46 vCPU-hours."]}}